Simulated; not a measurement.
{"formula": "Hf2Ni3Al", "space_group": "P6_3/mmc", "property": "optical response and colour of a metal", "method": {"name": "r²SCAN", "program": "dft", "known_error": "In our tests on 21 metals, its reflectance near 633 nm missed the measured one by 4 percentage points in the median, but by 19 to 28 in copper, TiN and AuAl₂, and in an earlier test by 38 in VN."}, "notes": ["The spectrum is that of independent particles, without local fields or spin–orbit coupling. The free electrons' damping isn't calculated, but taken as 0.1 eV. The transitions between bands are smeared by 0.1 eV, and their lifetimes, which would smooth peaks and dips, are left out.", "A reflectance is a flat surface's at normal incidence, and the colour is that of its mirror reflection in daylight. They and ε are means over polarisations. The film is free-standing and has that mean ε, and the sunlight is AM1.5G. The sphere is far smaller than the wavelength, and a value for a range is a mean over photon energy. The dip is the lowest clear local minimum from 390 to 750 nm, and its place is only rough.", "The lowest plasmon is taken as the first energy at which ε₁ rises through zero with an ε₂ under 2, or under 5 if that zero is sharp. The strongest peak of energy loss can lie far higher. Over 8 eV ε₁ often grazes zero, so the plasmon can be many eV wide, and another zero could have counted. Its energy hasn't been tested against measurement."], "values": {"unscreened_plasma_energy_of_free_electrons_eV": 3.32, "least_unscreened_plasma_energy_over_polarisations_eV": 3.1, "polarisation_of_plasmon_and_onset": "along c", "lowest_plasmon_eV": 18.24, "interband_onset_eV": null, "reflectance_percent": {"450 nm": 60, "550 nm": 58, "633 nm": 56, "650 nm": 55}, "permittivity_at_633_nm": {"ε1": -1.0, "ε2": 25}, "dip_in_reflectance": {"wavelength_nm": 670, "reflectance_percent": 55}, "interband_ε2": {"0.5 eV": 98, "0.75 eV": 70, "1 eV": 44, "1.25 eV": 30, "1.5 eV": 26, "2 eV": 24, "3 eV": 14, "5 eV": 7.9}, "plasmonic_quality_−ε1/ε2_at_633_nm": 0.04, "colour_CIELAB": {"L*": 81, "a*": -2, "b*": -2, "C*": 3}, "sunlight_absorbed_by_an_opaque_piece_percent": 38, "daylight_through_a_10_nm_film_percent": 19, "width_of_hyperbolic_range_eV": 0.0, "absorption_of_a_small_sphere_in_water_um2_per_um3": {"400 to 700 nm": 13, "700 to 1350 nm": 5.0}, "mean_interband_ε2_from_800_to_2500_nm": 51}, "structure": {"cell": {"a": 5.005, "c": 7.843}, "sites": [["Hf", "4f", "1/3", "2/3", 0.0582], ["Ni", "6h", 0.8297, 0.6594, 0.25], ["Al", "2a", 0, 0, 0]], "relaxed_in": "r²SCAN", "starting_structure": "a calculated one from the Alexandria database"}, "ground_state": {"method": "r²SCAN", "program": "dft", "energy_above_hull_meV_per_atom": 59, "magnetic_order": "none"}, "notes_on_the_results": {"notes": ["The free electrons' plasma energy is 3.32 eV (3.1 across c and 3.7 along c). The plasmon is given for light polarised along c, where the crystal conducts best. That polarisation's ε₁ first rises through zero at 1.77 eV, but with an ε₂ of 12 that is too damped to count as a plasmon. The lowest zero that is sharp, or has little loss, is the plasmon at 18.24 eV.", "For light polarised along c, the ε₂ of the transitions between bands is already over 1 at 0.3 eV, the lowest energy that is looked at, so no onset is given. A clear window, in which it stays under 1 just above the plasmon, is looked for only where the plasmon lies under 5 eV.", "At 633 nm, by axis, ε is −4.7 + 30i across c and 6.3 + 14i along c. Depending on the polarisation, it reflects 63% across c and 42% along c, a contrast of 21 points.", "The absorption of a small sphere of it in water has no strong, clear peak between 0.5 and 5 eV, but rises to 64 μm² per μm³ by 5 eV. The sphere's plasmon needs ε₁ near −3.5 and a small ε₂.", "From 1.82 eV to 2.67 eV, ε₁ is negative for one polarisation and positive for another, and that is the widest of several such stretches. But to count as hyperbolic it has to be larger in size than ε₂ in both, and no such range is 0.05 eV wide. Within that stretch it comes nearest at 2.35 eV, where ε is −8.5 + 24i across c and 7.7 + 22i along c."]}, "run_times": {"this_property": ["r²SCAN single point with independent-particle optics (12 atoms, 486 k-points, 215 bands, k·p interpolation between the k-points): 3.2 min on 4 vCPUs (Intel Xeon)."]}}